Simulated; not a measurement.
{"formula": "Y2Cu4SnGe3", "space_group": "P-4m2", "property": "optical response and colour of a metal", "method": {"name": "r²SCAN", "program": "dft", "known_error": "In our tests on 21 metals, its reflectance near 633 nm missed the measured one by 4 percentage points in the median, but by 19 to 28 in copper, TiN and AuAl₂, and in an earlier test by 38 in VN."}, "notes": ["The spectrum is that of independent particles, without local fields or spin–orbit coupling. The free electrons' damping isn't calculated, but taken as 0.1 eV. The transitions between bands are smeared by 0.1 eV, and their lifetimes, which would smooth peaks and dips, are left out.", "A reflectance is a flat surface's at normal incidence, and the colour is that of its mirror reflection in daylight. They and ε are means over polarisations. The film is free-standing and has that mean ε, and the sunlight is AM1.5G. The sphere is far smaller than the wavelength, and a value for a range is a mean over photon energy.", "r²SCAN puts the filled d bands of Cu too high, so any transitions from them begin too low, in a true metal by some tenths of an eV.", "The lowest plasmon is taken as the first energy at which ε₁ rises through zero with an ε₂ under 2, or under 5 if that zero is sharp. The strongest peak of energy loss can lie far higher. Over 8 eV ε₁ often grazes zero, so the plasmon can be many eV wide, and another zero could have counted. Its energy hasn't been tested against measurement.", "The remaining notes are on the crystal's structure and ground state.", "r²SCAN puts grey tin, the reference for Sn, about 0.1 eV per atom too far below white tin, the metal (against the real difference in Mehl et al., arXiv:2010.07168). So a metal's formation energy can be about 0.1 eV too high for each Sn atom, as our fit to measured intermetallics also finds, with a wide scatter. That changes its energy above the hull only where elemental Sn is a competing phase."], "structure": {"cell": {"a": 4.096, "c": 10.503}, "sites": [["Y", "2g", 0, 0.5, 0.228], ["Cu", "1a", 0, 0, 0], ["Cu", "1b", 0.5, 0.5, 0], ["Cu", "2g", 0, 0.5, 0.6487], ["Sn", "1c", 0.5, 0.5, 0.5], ["Ge", "1d", 0, 0, 0.5], ["Ge", "2g", 0, 0.5, 0.8714]], "relaxed_in": "r²SCAN", "starting_structure": "a calculated one from the Alexandria database"}, "values": {"unscreened_plasma_energy_of_free_electrons_eV": 4.53, "least_unscreened_plasma_energy_over_polarisations_eV": 3.32, "polarisation_of_plasmon_and_onset": "across c", "lowest_plasmon_eV": 15.06, "interband_onset_eV": null, "reflectance_percent": {"450 nm": 56, "550 nm": 53, "633 nm": 54, "650 nm": 54}, "permittivity_at_633_nm": {"ε1": 2.5, "ε2": 22}, "interband_ε2": {"0.5 eV": 37, "0.75 eV": 28, "1 eV": 19, "1.25 eV": 21, "1.5 eV": 19, "2 eV": 21, "3 eV": 14, "5 eV": 8.7}, "colour_CIELAB": {"L*": 78, "a*": 0, "b*": -2, "C*": 2}, "sunlight_absorbed_by_an_opaque_piece_percent": 43, "daylight_through_a_10_nm_film_percent": 21, "width_of_hyperbolic_range_eV": 0.0, "absorption_of_a_small_sphere_in_water_um2_per_um3": {"400 to 700 nm": 14, "700 to 1350 nm": 6.0}, "mean_interband_ε2_from_800_to_2500_nm": 23}, "ground_state": {"method": "r²SCAN", "program": "dft", "energy_above_hull_meV_per_atom": 48, "magnetic_order": "none"}, "notes_on_the_results": {"notes": ["The free electrons' plasma energy is 4.53 eV (5.0 across c and 3.3 along c). The plasmon is given for light polarised across c, where the crystal conducts best. That polarisation's ε₁ first rises through zero at 1.56 eV, but with an ε₂ of 19 that is too damped to count as a plasmon. The lowest zero that is sharp, or has little loss, is the plasmon at 15.06 eV.", "For light polarised across c, the ε₂ of the transitions between bands is already over 1 at 0.3 eV, the lowest energy that is looked at, so no onset is given. A clear window, in which it stays under 1 just above the plasmon, is looked for only where the plasmon lies under 5 eV.", "The absorption of a small sphere of it in water has no strong, clear peak between 0.5 and 5 eV, but rises to 61 μm² per μm³ by 5 eV. The sphere's plasmon needs ε₁ near −3.5 and a small ε₂.", "From 3.42 eV to 4.03 eV, ε₁ is negative for one polarisation and positive for another, and that is the widest of several such stretches. But to count as hyperbolic it has to be larger in size than ε₂ in both, and no such range is 0.05 eV wide. Within that stretch it comes nearest at 3.84 eV, where ε is −2.2 + 9.8i across c and 1.6 + 12i along c."]}, "run_times": {"this_property": ["r²SCAN single point with independent-particle optics (10 atoms, 324 k-points, 162-point k-mesh for the optics, 141 bands, k·p interpolation between the k-points): 1.9 min on 4 vCPUs (AMD EPYC)."]}}